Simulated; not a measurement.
{"formula": "CoS", "space_group": "P4/nmm", "property": "optical response and colour of a metal", "method": {"name": "r²SCAN+rVV10", "program": "dft", "known_error": "In our tests on 21 metals, its reflectance near 633 nm missed the measured one by 4 percentage points in the median, but by 19 to 28 in copper, TiN and AuAl₂, and in an earlier test by 38 in VN."}, "notes": ["The spectrum is that of independent particles, without local fields or spin–orbit coupling. The free electrons' damping isn't calculated, but taken as 0.1 eV. The transitions between bands are smeared by 0.1 eV, and their lifetimes, which would smooth peaks and dips, are left out.", "A reflectance is a flat surface's at normal incidence, and the colour is that of its mirror reflection in daylight. They and ε are means over polarisations. The film is free-standing and has that mean ε, and the sunlight is AM1.5G. The sphere is far smaller than the wavelength, and a value for a range is a mean over photon energy. The dip is the lowest clear local minimum from 390 to 750 nm, and its place is only rough.", "These are the figures of the magnetic order that is given, and can change much with that order. The plasma energy and colour can be far off if the moments are false. Local fields would change ε most for light polarised perpendicular to its layers.", "The lowest plasmon is taken as the first energy at which ε₁ rises through zero with an ε₂ under 2, or under 5 if that zero is sharp. The strongest peak of energy loss can lie far higher.", "The remaining notes are on the crystal's structure and ground state.", "Without a U, r²SCAN+rVV10 can turn an insulating sulfide or selenide with moments into a metal, as r²SCAN did GaV₄S₈ in our tests, though most such metals had no gap in HSE06 either.", "r²SCAN+rVV10 can give a metal moments that are too large, or that the real one lacks, and can choose the wrong order."], "caution": "The crystal's structure or ground state is in some doubt; see the notes after the results.", "values": {"unscreened_plasma_energy_of_free_electrons_eV": 4.24, "least_unscreened_plasma_energy_over_polarisations_eV": 0.81, "polarisation_of_plasmon_and_onset": "across c", "lowest_plasmon_eV": 4.44, "interband_onset_eV": null, "width_of_clear_window_above_plasmon_eV": 0.0, "reflectance_percent": {"450 nm": 43, "550 nm": 48, "633 nm": 42, "650 nm": 41}, "permittivity_at_633_nm": {"ε1": 5.5, "ε2": 16}, "dip_in_reflectance": {"wavelength_nm": 480, "reflectance_percent": 38}, "interband_ε2": {"0.5 eV": 15, "0.75 eV": 7.9, "1 eV": 6.1, "1.25 eV": 8.3, "1.5 eV": 13, "2 eV": 16, "3 eV": 8.6, "5 eV": 2.2}, "colour_CIELAB": {"L*": 74, "a*": -4, "b*": 4, "C*": 6}, "sunlight_absorbed_by_an_opaque_piece_percent": 53, "daylight_through_a_10_nm_film_percent": 27, "width_of_hyperbolic_range_eV": 1.06, "absorption_of_a_small_sphere_in_water_um2_per_um3": {"400 to 700 nm": 14, "700 to 1350 nm": 7.1}, "mean_interband_ε2_from_800_to_2500_nm": 9.2}, "structure": {"origin_choice": 2, "cell": {"a": 3.606, "c": 4.82}, "sites": [["Co", "2a", 0.75, 0.25, 0], ["S", "2c", 0.25, 0.25, 0.2455]], "relaxed_in": "r²SCAN+rVV10", "starting_structure": "a calculated one from the Alexandria database"}, "ground_state": {"method": "r²SCAN+rVV10", "program": "dft", "energy_above_hull_meV_per_atom": 134, "magnetic_order": "antiferromagnetic", "kind_of_order_is_decided_in_this_method": false}, "notes_on_the_results": {"notes": ["The free electrons' plasma energy is 4.24 eV (5.2 across c and 0.8 along c). The plasmon is given for light polarised across c, where the crystal conducts best. That polarisation's ε₁ first rises through zero at 1.17 eV, but with an ε₂ of 11 that is too damped to count as a plasmon. The lowest zero that is sharp, or has little loss, is the plasmon at 4.44 eV. By axis, the lowest plasmons are: 4.44 eV (a zero at 1.17 eV is too damped) across c and none under 8 eV (a zero at 0.67 eV is too damped) along c.", "Up to 8 eV, the mean ε₂ of the transitions between bands has local peaks of 17 at 2.2 eV and 7.3 at 6.0 eV. For light polarised across c, the ε₂ of the transitions between bands is already over 1 at 0.3 eV, the lowest energy that is looked at, so no onset is given. It is over 1 at the plasmon, so no clear window, in which it would stay under 1, opens there.", "At 633 nm, by axis, ε is 6.0 + 20i across c and 4.6 + 5.8i along c. Depending on the polarisation, it reflects 50% across c and 26% along c, a contrast of 24 points.", "Between 0.5 and 5 eV, a small sphere of it in water absorbs with its most prominent peak at 4.01 eV, where its cross-section for each volume is 156 μm² per μm³ and ε is −3.1 + 1.8i for the polarisation that absorbs most. The sphere's plasmon needs ε₁ near −3.5 and a small ε₂.", "From 3.19 eV to 4.25 eV the crystal is hyperbolic: ε₁ is negative for one polarisation and positive for another, and in both larger in size than ε₂. The loss matters least at 3.80 eV, where ε is −4.8 + 2.6i across c and 5.1 + 0.38i along c. Its lower end is set by the negative ε₁, and just beyond it ε is −11 + 11i across c. Its upper end is set by the negative ε₁, and just beyond it ε is −1.3 + 1.3i across c.", "The remaining notes are on the crystal's structure and ground state.", "The crystal's relaxation began in space group P2_1/m with 4 atoms in the primitive cell, and ended within 0.03 Å of the higher symmetry of space group P4/nmm.", "The crystal lies 134 meV per atom above another structure of this formula, one from our own calculations in space group F-43m.", "The magnetic order is undecided, since the lowest states are too close to rank with confidence."]}, "run_times": {"this_property": ["r²SCAN+rVV10 single point with independent-particle optics (8 atoms, 1,960 k-points, 980-point k-mesh for the optics, 109 bands, k·p interpolation between the k-points, spin-polarised): 32 s on 16 vCPUs (AMD EPYC)."]}}